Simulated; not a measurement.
{"formula": "CdSiP2", "space_group": "I-42d", "property": "point defect", "of": {"defect": "Co on Cd's site"}, "method": {"name": "r²SCAN supercell at one k-point, searched from several starting structures in PBEsol, corrected for its size, and set against HSE06's band edges, with the energies of the states that are stable or nearly so from a larger supercell of 96 atoms", "program": "VASP 6.6.1, with our DFT code for the band edges and the permittivity, and pydefect 0.10.1 for the correction", "known_error": "Twenty-nine levels of Ti to Cu, nearly all in tetrahedral semiconductors, were 0.2 eV from measured ones on average, but both in gaps of over 3.5 eV were 0.8 too high; formation energies were 0.5 eV off for Schottky and Frenkel pairs, nearly all in halides, and a like calculation of neutral oxygen vacancies was 0.8 eV off; those tests had no larger supercell."}, "notes": ["Charges from +3 to −3 were calculated, in a supercell of 48 atoms whose images lie 10.4 Å apart. There, at one mean-value k-point, away from Γ, VASP relaxed 34 defect structures with PBEsol, and then, with r²SCAN, the best at each charge that the defect held. A relaxation stops, often at its first step in the second functional, once it is predicted to gain under 4 meV more in the first or 8 meV in the second, and that gain is counted. One that runs out of steps may have up to 50 meV left. The size correction (after Kumagai and Oba) uses a static permittivity of 11.8 to 12.3 by axis.", "Where Co has a partly filled d or f shell, its levels are less sure, since r²SCAN misplaces such a shell.", "The remaining notes are on the crystal's structure and ground state.", "The gap in r²SCAN is typically 20 to 30% too narrow, by our tests."], "caution": "Some of these results are doubtful; see the notes after them.", "structure": {"cell": {"a": 5.694, "c": 10.482}, "sites": [["Cd", "4a", 0, 0, 0], ["Si", "4b", 0, 0, 0.5], ["P", "8d", 0.2962, 0.25, 0.125]], "relaxed_in": "r²SCAN", "starting_structure": "a calculated one from the Open Quantum Materials Database"}, "values": {"host_band_gap_eV": 2.01, "stable_charges": [0, -1], "transition_levels": [{"charges": "0/-1", "above_valence_band_eV": 1.33, "below_conduction_band_eV": 0.68}], "formation_energy_with_fermi_level_at_valence_band_top_eV": {"+3": 2.2, "0": 1.24, "-1": 2.57, "-2": 5.1}, "formation_energy_with_fermi_level_in_mid_gap_eV": 1.24, "growth_for_these_energies": {"favours_the_defect": "most", "chemical_potentials_from_elements_at_0_K_eV": {"Co": -1.08, "Cd": -0.45}, "in_equilibrium_with": ["solid CoP₃ from the Materials Project", "solid CoSi₂ from the Materials Project", "solid CoSi₃P₃ from the Materials Project"]}, "unpaired_electrons": {"0": 3, "-1": 2}, "capture_of_a_carrier": {"charge_before": -1, "captures": "hole", "zero_phonon_line_eV": 1.33, "relaxation_energy_eV": 0.2, "mean_phonon_energy_meV": 30, "huang_rhys_factor": 6.7, "classical_barrier_to_nonradiative_capture_eV": 1.58, "emission_peak_if_radiative_eV": 1.13, "emission_width_at_300_K_eV": 0.25}}, "ground_state": {"method": "r²SCAN", "program": "our DFT code", "energy_above_hull_meV_per_atom": 0, "magnetic_order": "none"}, "notes_on_the_results": {"notes": ["Aligned by the mean electrostatic potential, HSE06's valence-band top lies 0.30 eV below r²SCAN's, and its conduction-band bottom 0.10 eV above r²SCAN's, whose gap is 1.61 eV with the supercell's settings. Unless it is said below, a deep level stays put while those edges move, so its depth changes by that edge's shift.", "With r²SCAN, VASP also relaxed the states that are stable or nearly so in a larger supercell, of 96 atoms whose images lie 13.2 Å apart, and corrected them likewise. That changed their energies by −0.02 eV at +1, +0.01 eV at 0 and −0.01 eV at −1. The results include those changes, while the structures, the relaxation that follows a capture and any other state's energy are the first cell's. Counting from the valence-band top, the first cell alone gave (0/−1) at 1.35 eV.", "No positive state was found to be stable in the gap (though the crossing (+1/0) lies only 0.22 eV inside the valence band).", "At a charge of 0, with three unpaired electrons and 88% of the atoms' spin on one Co, it has 4 P at 2.35 Å, where Cd had 4 P at 2.57 Å. At a charge of −1, with two unpaired electrons and 95% of the atoms' spin on one Co, it has 4 P at 2.31 to 2.38 Å, where Cd had 4 P at 2.57 Å.", "At a charge of −1 the defect can capture a hole from the valence-band top, which frees 1.33 eV. The atoms then move, by 2.1 amu^½ Å in mass-weighted distance, and give 0.20 eV to phonons, so the emission peaks at 1.13 eV. Of that relaxation, 0.04 eV is the correction for the cell's size, mostly for the ions' polarisation beyond it. The motion and its forces are only those within the cell. By the forces that set off that motion, the phonons' mean energy is 30 meV, and so the Huang–Rhys factor is 6.7. That makes the band 0.18 eV wide at half its height in the cold, and 0.25 eV at 300 K. The two states' parabolas cross 1.6 eV up, which is the classical barrier to capture without light. Any error in HSE06's gap passes into these energies. Stiff modes rule the phonons' mean energy, so the Huang–Rhys factor is a lower bound. This isn't the light of a transition within Co's own d or f shells, which wasn't calculated. In our tests in GaN, this method's emission peaks were 0.15 to 0.9 eV too low.", "These numbers aren't settled, and are only for information. With the Fermi level at the valence-band top, the formation energy came out at 1.46 eV at a charge of +1.", "With the Fermi level at the valence-band top, the formation energy is 7.76 eV at a charge of −3. By these runs that charge is never stable, and in a larger cell the defect may not keep it.", "Places off the site weren't searched at a charge of +1, and so small an ion may lie lower at one. Only the nearest neighbours are listed, so longer bonds may be left out."]}, "run_times": {"this_property": ["Our DFT code, r²SCAN single point (8 atoms, 75 k-points): 7 s on 4 vCPUs (AMD EPYC).", "Our DFT code, HSE06 single point with band energies (8 atoms, 75 k-points, bands at 3 k-points): 36 s on 16 vCPUs (AMD EPYC).", "Our DFT code, r²SCAN single point with band energies (8 atoms, 5×5×5 k-mesh, bands at 4 k-points): 8 s on 4 vCPUs (AMD EPYC).", "Our DFT code, r²SCAN DFPT Γ-point phonons, permittivity and Born charges with their ground state (8 atoms, 5×5×5 k-mesh, further k-points of its own for the field's response): 20 s on 16 vCPUs (AMD EPYC).", "pydefect, finite-size charge corrections, 40 runs: 2 to 3 s each on 4 vCPUs (Intel Xeon), summing to 82 s.", "Its runs, timed or not, include those on the perfect crystal, and any on an element, but not those behind its hull of competing phases."]}}